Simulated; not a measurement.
{"series": "Planar faults in L1₀ CoPt", "what_changes": "the fault or slip", "about": "These values are gathered from the members' own records, and the series may have further members that aren't given here. A pair of members is compared in the methods that have both. The methods disagree on it if two put it in opposite orders, each by more than any stated margin, and it's otherwise too close to tell if one is within that margin. Signs are counted likewise. A percentage is null where the mean size is within the margin. Agreement between methods doesn't show that they're right.", "quantities": [{"quantity": "the fault's energy, in mJ/m²", "methods_and_checks": [{"for": ["antiphase boundary on (1 0 0), with a shift of 1/2[0 1 1]", "antiphase boundary on (1 1 1), with a shift of 1/2[1 0 -1]", "complex stacking fault on (1 1 1), with a shift of 1/6[-2 1 1]", "superlattice extrinsic stacking fault on (1 1 1), with a shift of 1/6[1 1 -2] on each of two neighbouring planes", "superlattice intrinsic stacking fault on (1 1 1), with a shift of 1/6[1 1 -2]"], "about": "This method missed its check against measurements. On 15 faults in eight ordered metals the median error was 41% (57 mJ/m²), 13 were too high, seven of them twofold or more, and only 52 of 75 pairs were in the right order."}, {"for": ["coherent twin boundary on (1 1 1)"], "about": "Boundaries of this sort haven't been checked against measurements."}], "members": [{"member": "antiphase boundary on (1 0 0), with a shift of 1/2[0 1 1]"}, {"member": "antiphase boundary on (1 1 1), with a shift of 1/2[1 0 -1]"}, {"member": "coherent twin boundary on (1 1 1)"}, {"member": "complex stacking fault on (1 1 1), with a shift of 1/6[-2 1 1]"}, {"member": "superlattice extrinsic stacking fault on (1 1 1), with a shift of 1/6[1 1 -2] on each of two neighbouring planes"}, {"member": "superlattice intrinsic stacking fault on (1 1 1), with a shift of 1/6[1 1 -2]"}]}]}